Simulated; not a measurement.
{"formula": "Co2TiSi", "space_group": "Fm-3m", "property": "optical response and colour of a metal", "method": {"name": "r²SCAN", "program": "dft", "known_error": "In our tests on 21 metals, its reflectance near 633 nm missed the measured one by 4 percentage points in the median, but by 19 to 28 in copper, TiN and AuAl₂, and in an earlier test by 38 in VN."}, "notes": ["The spectrum is that of independent particles, without local fields or spin–orbit coupling. The free electrons' damping isn't calculated, but taken as 0.1 eV. The transitions between bands are smeared by 0.1 eV, and their lifetimes, which would smooth peaks and dips, are left out.", "A reflectance is a flat surface's at normal incidence, and the colour is that of its mirror reflection in daylight. They and ε are means over polarisations. The film is free-standing and has that mean ε, and the sunlight is AM1.5G. The sphere is far smaller than the wavelength, and a value for a range is a mean over photon energy.", "These are the figures of the magnetic order that is given, and can change much with that order. The plasma energy and colour can be far off if the moments are false.", "The lowest plasmon is taken as the first energy at which ε₁ rises through zero with an ε₂ under 2, or under 5 if that zero is sharp. The strongest peak of energy loss can lie far higher. Over 8 eV ε₁ often grazes zero, so the plasmon can be many eV wide, and another zero could have counted. Its energy hasn't been tested against measurement.", "The remaining notes are on the crystal's structure and ground state.", "r²SCAN can give a metal moments that are too large, or that the real one lacks, and can choose the wrong order."], "values": {"unscreened_plasma_energy_of_free_electrons_eV": 2.98, "lowest_plasmon_eV": 20.47, "interband_onset_eV": null, "reflectance_percent": {"450 nm": 55, "550 nm": 47, "633 nm": 43, "650 nm": 42}, "permittivity_at_633_nm": {"ε1": 21, "ε2": 7.1}, "interband_ε2": {"0.5 eV": 9.3, "0.75 eV": 7.5, "1 eV": 8.0, "1.25 eV": 11, "1.5 eV": 9.6, "2 eV": 7.5, "3 eV": 34, "5 eV": 9.8}, "colour_CIELAB": {"L*": 74, "a*": -1, "b*": -9, "C*": 9}, "sunlight_absorbed_by_an_opaque_piece_percent": 55, "daylight_through_a_10_nm_film_percent": 25, "absorption_of_a_small_sphere_in_water_um2_per_um3": {"400 to 700 nm": 4.0, "700 to 1350 nm": 3.0}, "mean_interband_ε2_from_800_to_2500_nm": 9.0}, "structure": {"cell": {"a": 5.714}, "sites": [["Co", "8c", 0.25, 0.25, 0.25], ["Ti", "4a", 0, 0, 0], ["Si", "4b", 0.5, 0.5, 0.5]], "relaxed_in": "r²SCAN", "starting_structure": "a calculated one from the Materials Project"}, "ground_state": {"method": "r²SCAN", "program": "dft", "energy_above_hull_meV_per_atom": 0, "magnetic_order": "ferromagnetic"}, "notes_on_the_results": {"notes": ["The mean ε₁ first rises through zero at 0.62 eV, but with an ε₂ of 12 that is too damped to count as a plasmon. The lowest zero that is sharp, or has little loss, is the plasmon at 20.47 eV.", "Up to 8 eV, the mean ε₂ of the transitions between bands has local peaks of 11 at 1.3 eV and 36 at 3.1 eV. It is already over 1 at 0.3 eV, the lowest energy that is looked at, so no onset is given. A clear window, in which it stays under 1 just above the plasmon, is looked for only where the plasmon lies under 5 eV.", "Between 0.5 and 5 eV, a small sphere of it in water absorbs with its most prominent peak at 0.62 eV, where its cross-section for each volume is 5.1 μm² per μm³ and ε is 0.15 + 12i. By 5 eV that cross-section has risen further, to 54. The sphere's plasmon needs ε₁ near −3.5 and a small ε₂."]}, "run_times": {"this_property": ["r²SCAN single point with independent-particle optics (4 atoms, 17×17×17 k-mesh, 31 empty bands, spin-polarised): 2.3 min on 4 vCPUs (AMD EPYC)."]}}